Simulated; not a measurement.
{"series": "Responses to fields and strains: Hf0.5Zr0.5O2 with 1 Be on cation sites and 1 anion vacancy, in a cell of 32 formula units, as a (001) film", "what_changes": "the strain", "about": "These values are gathered from the members' own records, and the series may have further members that aren't given here. A pair of members is compared in the methods that have both. The methods disagree on it if two put it in opposite orders, each by more than any stated margin, and it's otherwise too close to tell if one is within that margin. Signs are counted likewise. A percentage is null where the mean size is within the margin. Agreement between methods doesn't show that they're right.", "quantities": [{"quantity": "the polar phase's static permittivity normal to the film", "methods_and_checks": ["DFT, for one domain at 0 K, from structures that the learned potential PET-MAD proposed. Each functional has its own relaxations. Against measurements, the static permittivity of stress-free cells in r²SCAN+rVV10 had errors of −31 to +145% (8 values) in HfO2 and its alloys and −11 to +27% (6 values) in ZrO2 and its alloys."], "members": [{"member": "-2%", "r²SCAN+rVV10": 23.8, "r²SCAN": 24.2, "PBEsol": 24.7, "LDA": 24.2}, {"member": "0%", "r²SCAN+rVV10": 24.1, "r²SCAN": 24.9, "PBEsol": 25.0, "LDA": 23.7}, {"member": "2%", "r²SCAN+rVV10": 25.9, "r²SCAN": 27.3, "PBEsol": 26.9, "LDA": 24.8}], "agreement": {"margin": 0.2, "all methods": {"on_each_member's_sign": {"agree": 3, "disagree": 0}, "on_each_pair's_order": {"agree": 2, "disagree": 1}}, "r²SCAN against r²SCAN+rVV10": {"on_each_member's_sign": {"agree": 3, "disagree": 0}, "on_each_pair's_order": {"agree": 3, "disagree": 0}, "mean_difference": 0.867, "mean_absolute_difference_as_percent_of_the_mean_size": 3.5, "mean_absolute_difference_in_changes_between_members_as_percent_of_their_mean_size": 47.6}, "PBEsol against r²SCAN+rVV10": {"on_each_member's_sign": {"agree": 3, "disagree": 0}, "on_each_pair's_order": {"agree": 3, "disagree": 0}, "mean_difference": 0.933, "mean_absolute_difference_as_percent_of_the_mean_size": 3.8, "mean_absolute_difference_in_changes_between_members_as_percent_of_their_mean_size": 4.8}, "LDA against r²SCAN+rVV10": {"on_each_member's_sign": {"agree": 3, "disagree": 0}, "on_each_pair's_order": {"agree": 2, "disagree": 1}, "mean_difference": -0.367, "mean_absolute_difference_as_percent_of_the_mean_size": 2.6, "mean_absolute_difference_in_changes_between_members_as_percent_of_their_mean_size": 71.4}}}, {"quantity": "the polar phase's e33, in C/m²", "methods_and_checks": ["DFT, for one domain at 0 K, from structures that the learned potential PET-MAD proposed. Each functional has its own relaxations. Signs are for an axis along the polarisation, as counted from the fluorite structure. This quantity wasn't checked against measurements in HfO2 or ZrO2."], "members": [{"member": "-2%", "r²SCAN+rVV10": -0.95, "r²SCAN": -0.7, "PBEsol": -0.92, "LDA": -1.34}, {"member": "0%", "r²SCAN+rVV10": -1.37, "r²SCAN": -1.21, "PBEsol": -1.31, "LDA": -1.52}, {"member": "2%", "r²SCAN+rVV10": -1.91, "r²SCAN": -1.88, "PBEsol": -1.84, "LDA": -1.95}], "agreement": {"margin": 0.015, "all methods": {"on_each_member's_sign": {"agree": 3, "disagree": 0}, "on_each_pair's_order": {"agree": 3, "disagree": 0}}, "r²SCAN against r²SCAN+rVV10": {"on_each_member's_sign": {"agree": 3, "disagree": 0}, "on_each_pair's_order": {"agree": 3, "disagree": 0}, "mean_difference": 0.147, "mean_absolute_difference_as_percent_of_the_mean_size": 10.4, "mean_absolute_difference_in_changes_between_members_as_percent_of_their_mean_size": 22.9}, "PBEsol against r²SCAN+rVV10": {"on_each_member's_sign": {"agree": 3, "disagree": 0}, "on_each_pair's_order": {"agree": 3, "disagree": 0}, "mean_difference": 0.0533, "mean_absolute_difference_as_percent_of_the_mean_size": 3.8, "mean_absolute_difference_in_changes_between_members_as_percent_of_their_mean_size": 4.2}, "LDA against r²SCAN+rVV10": {"on_each_member's_sign": {"agree": 3, "disagree": 0}, "on_each_pair's_order": {"agree": 3, "disagree": 0}, "mean_difference": -0.193, "mean_absolute_difference_as_percent_of_the_mean_size": 13.7, "mean_absolute_difference_in_changes_between_members_as_percent_of_their_mean_size": 36.5}}}, {"quantity": "the polar phase's d33 with its plane clamped, in pm/V", "methods_and_checks": ["DFT, for one domain at 0 K, from structures that the learned potential PET-MAD proposed. Each functional has its own relaxations. Signs are for an axis along the polarisation, as counted from the fluorite structure. This quantity wasn't checked against measurements in HfO2 or ZrO2."], "members": [{"member": "-2%", "r²SCAN+rVV10": -2.44, "r²SCAN": -1.78, "PBEsol": -2.49, "LDA": -3.69}, {"member": "0%", "r²SCAN+rVV10": -3.67, "r²SCAN": -3.24, "PBEsol": -3.67, "LDA": -4.14}, {"member": "2%", "r²SCAN+rVV10": -5.58, "r²SCAN": -5.53, "PBEsol": -5.64, "LDA": -5.79}], "agreement": {"margin": 0.05, "all methods": {"on_each_member's_sign": {"agree": 3, "disagree": 0}, "on_each_pair's_order": {"agree": 3, "disagree": 0}}, "r²SCAN against r²SCAN+rVV10": {"on_each_member's_sign": {"agree": 3, "disagree": 0}, "on_each_pair's_order": {"agree": 3, "disagree": 0}, "mean_difference": 0.38, "mean_absolute_difference_as_percent_of_the_mean_size": 9.8, "mean_absolute_difference_in_changes_between_members_as_percent_of_their_mean_size": 19.4}, "PBEsol against r²SCAN+rVV10": {"on_each_member's_sign": {"agree": 3, "disagree": 0}, "on_each_pair's_order": {"agree": 3, "disagree": 0}, "mean_difference": -0.0367, "mean_absolute_difference_as_percent_of_the_mean_size": 0.9, "mean_absolute_difference_in_changes_between_members_as_percent_of_their_mean_size": 1.9}, "LDA against r²SCAN+rVV10": {"on_each_member's_sign": {"agree": 3, "disagree": 0}, "on_each_pair's_order": {"agree": 3, "disagree": 0}, "mean_difference": -0.643, "mean_absolute_difference_as_percent_of_the_mean_size": 16.5, "mean_absolute_difference_in_changes_between_members_as_percent_of_their_mean_size": 33.1}}}, {"quantity": "the tetragonal phase's static permittivity normal to the film, with its fourfold axis in the film's plane", "methods_and_checks": ["DFT, for one domain at 0 K, from structures that the learned potential PET-MAD proposed. Each functional has its own relaxations. Against measurements, the static permittivity of stress-free cells in r²SCAN+rVV10 had errors of −31 to +145% (8 values) in HfO2 and its alloys and −11 to +27% (6 values) in ZrO2 and its alloys."], "members": [{"member": "-2%", "note": "In r²SCAN the tetragonal cell has distorted with the cell's own period, and only 77% of the Hf and Zr that could have eight bonds keep them. That can halve its permittivity. The other methods are in a less distorted form.", "r²SCAN+rVV10": 49.5, "r²SCAN": 52.4, "PBEsol": 53.5, "LDA": 48.7}, {"member": "0%", "note": "In every method the tetragonal cell has distorted with the cell's own period, and only 48 to 59% of the Hf and Zr that could have eight bonds keep them. That can halve its permittivity.", "r²SCAN+rVV10": 38.4, "r²SCAN": 39.5, "PBEsol": 39.7, "LDA": 38.4}, {"member": "2%", "note": "In every method the tetragonal cell has distorted with the cell's own period, and only 0 to 44% of the Hf and Zr that could have eight bonds keep them. That can halve its permittivity.", "r²SCAN+rVV10": 38.4, "r²SCAN": 19.4, "PBEsol": 19.6, "LDA": 37.5}], "agreement": {"margin": 0.5, "all methods": {"on_each_member's_sign": {"agree": 3, "disagree": 0}, "on_each_pair's_order": {"agree": 2, "disagree": 0, "too_close_to_tell": 1}}, "r²SCAN against r²SCAN+rVV10": {"on_each_member's_sign": {"agree": 3, "disagree": 0}, "on_each_pair's_order": {"agree": 2, "disagree": 0, "too_close_to_tell": 1}, "mean_difference": -5.0, "mean_absolute_difference_as_percent_of_the_mean_size": 18.2, "mean_absolute_difference_in_changes_between_members_as_percent_of_their_mean_size": 197.3}, "PBEsol against r²SCAN+rVV10": {"on_each_member's_sign": {"agree": 3, "disagree": 0}, "on_each_pair's_order": {"agree": 2, "disagree": 0, "too_close_to_tell": 1}, "mean_difference": -4.5, "mean_absolute_difference_as_percent_of_the_mean_size": 19.1, "mean_absolute_difference_in_changes_between_members_as_percent_of_their_mean_size": 205.4}, "LDA against r²SCAN+rVV10": {"on_each_member's_sign": {"agree": 3, "disagree": 0}, "on_each_pair's_order": {"agree": 2, "disagree": 0, "too_close_to_tell": 1}, "mean_difference": -0.567, "mean_absolute_difference_as_percent_of_the_mean_size": 1.3, "mean_absolute_difference_in_changes_between_members_as_percent_of_their_mean_size": 8.1}}}, {"quantity": "the monoclinic phase's static permittivity normal to the film, with its long axis (when stress-free) along the film's normal and its twofold axis in the film's plane", "methods_and_checks": ["DFT, for one domain at 0 K, from structures that the learned potential PET-MAD proposed. Each functional has its own relaxations. Against measurements, the static permittivity of stress-free cells in r²SCAN+rVV10 had errors of −31 to +145% (8 values) in HfO2 and its alloys and −11 to +27% (6 values) in ZrO2 and its alloys."], "members": [{"member": "-2%", "r²SCAN+rVV10": 15.5, "r²SCAN": 15.3, "PBEsol": 15.7, "LDA": 15.3}, {"member": "0%", "r²SCAN+rVV10": 15.4, "r²SCAN": 15.7, "PBEsol": 16.0, "LDA": 15.2}], "agreement": {"margin": 0.2, "all methods": {"on_each_member's_sign": {"agree": 2, "disagree": 0}, "on_each_pair's_order": {"agree": 0, "disagree": 0, "too_close_to_tell": 1}}, "r²SCAN against r²SCAN+rVV10": {"on_each_member's_sign": {"agree": 2, "disagree": 0}, "on_each_pair's_order": {"agree": 0, "disagree": 0, "too_close_to_tell": 1}, "mean_difference": 0.05, "mean_absolute_difference_as_percent_of_the_mean_size": 1.6, "mean_absolute_difference_in_changes_between_members_as_percent_of_their_mean_size": null}, "PBEsol against r²SCAN+rVV10": {"on_each_member's_sign": {"agree": 2, "disagree": 0}, "on_each_pair's_order": {"agree": 0, "disagree": 0, "too_close_to_tell": 1}, "mean_difference": 0.4, "mean_absolute_difference_as_percent_of_the_mean_size": 2.6, "mean_absolute_difference_in_changes_between_members_as_percent_of_their_mean_size": null}, "LDA against r²SCAN+rVV10": {"on_each_member's_sign": {"agree": 2, "disagree": 0}, "on_each_pair's_order": {"agree": 0, "disagree": 0, "too_close_to_tell": 1}, "mean_difference": -0.2, "mean_absolute_difference_as_percent_of_the_mean_size": 1.3, "mean_absolute_difference_in_changes_between_members_as_percent_of_their_mean_size": null}}}]}